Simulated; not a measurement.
{"formula": "Ag2HgSnSe4", "space_group": "Pmn2_1", "property": "point defect", "of": {"defect": "Hg vacancy"}, "method": {"name": "r²SCAN+rVV10 supercell at one k-point, searched from several starting structures in PBEsol, corrected for its size, and set against HSE06's band edges, with the energies of the states that are stable or nearly so from a larger supercell of 96 atoms", "program": "VASP 6.6.1, with our DFT code for the band edges and the permittivity, and pydefect 0.10.1 for the correction", "known_error": "This sort of defect wasn't checked systematically, but donors' levels deeper than 0.1 eV were 0.4 eV from measured ones on average, and anion vacancies' 0.6 eV; formation energies were 0.5 eV off for Schottky and Frenkel pairs, nearly all in halides, and a like calculation of neutral oxygen vacancies was 0.8 eV off; those tests had no larger supercell and no host whose gap r²SCAN closes."}, "notes": ["Charges from +2 to −2 were calculated, in a supercell of 48 atoms whose images lie 10.3 Å apart. There, at one mean-value k-point, away from Γ, VASP relaxed 30 defect structures with PBEsol, and then, with r²SCAN+rVV10, the best at each charge that the defect held. A relaxation stops, often at its first step in the second functional, once it is predicted to gain under 4 meV more in the first or 8 meV in the second, and that gain is counted. One that runs out of steps may have up to 50 meV left. The size correction (after Kumagai and Oba) uses a static permittivity taken as 12.4 to 16.6 by axis. In our DFT code's perturbation theory with r²SCAN a polar vibration is too near zero in frequency to fix the permittivity, and that vibration is taken as real and very soft. That functional gives this crystal next to no gap, so the permittivity is a rough one, from a coarse k-mesh that avoids the points of high symmetry.", "The remaining notes are on the crystal's structure and ground state.", "r²SCAN+rVV10 puts Cu's and Ag's filled d levels too high, so such a compound's gap is typically 0.6 to 1.1 eV too narrow, and can close."], "caution": "Some of these results are doubtful; see the notes after them.", "values": {"host_band_gap_eV": 0.43, "stable_charges": [0, -1, -2], "transition_levels": [{"charges": "0/-1", "above_valence_band_eV": 0.17, "below_conduction_band_eV": 0.26}, {"charges": "-1/-2", "above_valence_band_eV": 0.21, "below_conduction_band_eV": 0.22}], "formation_energy_with_fermi_level_at_valence_band_top_eV": {"+1": 2.12, "0": 1.29, "-1": 1.47, "-2": 1.68}, "formation_energy_with_fermi_level_in_mid_gap_eV": 1.24, "growth_for_these_energies": {"favours_the_defect": "most", "chemical_potentials_from_elements_at_0_K_eV": {"Hg": -0.46}, "in_equilibrium_with": ["the phases into which the crystal would decompose, in its place", "solid HgSe from the Materials Project", "solid SnSe₂ from the Materials Project", "solid Ag₈SnSe₆ from the Materials Project", "solid AgSe₂ (structure by analogy)"]}, "opposite_growth": {"chemical_potentials_from_elements_at_0_K_eV": {"Hg": -0.32}, "in_equilibrium_with": ["the phases into which the crystal would decompose, in its place", "solid HgSe from the Materials Project", "solid SnSe₂ from the Materials Project", "solid Ag₈SnSe₆ from the Materials Project", "solid AgSnSe₂ from the Materials Project"], "adds_to_formation_energy_eV": 0.14}, "unpaired_electrons": {"0": 0, "-1": 1, "-2": 0}}, "structure": {"cell": {"a": 8.386, "b": 7.45, "c": 7.073}, "sites": [["Ag", "4b", 0.2438, 0.1794, 0], ["Hg", "2a", 0, 0.3518, 0.4695], ["Sn", "2a", 0, 0.6678, 0.9791], ["Se", "2a", 0, 0.3489, 0.8529], ["Se", "2a", 0, 0.6828, 0.3408], ["Se", "4b", 0.2554, 0.1562, 0.3665]], "relaxed_in": "r²SCAN+rVV10", "starting_structure": "a measured one from the Crystallography Open Database"}, "ground_state": {"method": "r²SCAN+rVV10", "program": "our DFT code", "energy_above_hull_meV_per_atom": 14, "magnetic_order": "none"}, "notes_on_the_results": {"notes": ["Aligned by the mean electrostatic potential, HSE06's valence-band top lies 0.30 eV below r²SCAN+rVV10's, and its conduction-band bottom 0.09 eV above r²SCAN+rVV10's, whose gap is 0.04 eV with the supercell's settings. Since its bands meet or nearly do, r²SCAN+rVV10's edges needn't be the same states as HSE06's, so whatever rests on them is rough. Spin–orbit coupling is left out, and may narrow that gap by up to a few tenths of an eV. Unless it is said below, a deep level stays put while those edges move, so its depth changes by that edge's shift.", "With r²SCAN+rVV10, VASP also relaxed the states that are stable or nearly so in a larger supercell, of 96 atoms whose images lie 13.3 Å apart, and corrected them likewise. That changed their energies by +0.03 eV at 0, −0.24 eV at −1 and −0.11 eV at −2. The results include those changes, while the structures, the relaxation that follows a capture and any other state's energy are the first cell's. Counting from the valence-band top, the first cell alone gave (0/−2) at 0.26 eV. A still larger cell might move (0/−1) and (−1/−2) by up to as much again, either way.", "At a charge of −1 the hole has a wide orbital made of the band's own states, so that hole's energy is counted from the valence-band top, and moves with it from r²SCAN to HSE06.", "At a charge of −2, its 4 nearest Se (at first 2.63 to 2.71 Å away) move by 0.2 to 0.5 Å inwards. At a charge of −1, with one unpaired electron, its 4 nearest Se (at first 2.63 to 2.71 Å away) move by 0.2 to 0.5 Å inwards. At a charge of 0, one Se atom nearby moves 1.1 Å towards the site, and then has 1 Se at 2.40 Å, 1 Ag at 2.63 Å and 1 Sn at 2.70 Å, while one other Se atom moves 1.0 Å towards the site.", "These energies put the crystal 14 meV per atom above its competing phases of other formulas, which is within the functional's error, so it is taken as level with them, which narrows the chemical potentials' range or fixes them.", "The following capture's numbers are only for information, and aren't settled, since a carrier has a wide orbital, which so small a cell confines. At a charge of −1 the defect can capture an electron from the conduction-band bottom, which frees 0.22 eV. The atoms then move, by 1.7 amu^½ Å in mass-weighted distance, and give 0.09 eV to phonons, so the emission peaks at 0.13 eV. Of that relaxation, 0.06 eV is the correction for the cell's size, mostly for the ions' polarisation beyond it. The motion and its forces are only those within the cell. They relax too little within the cell for the phonons' energy to be told from noise, but by a classical estimate the band is 0.16 eV wide at half its height at 300 K. As it came, that energy is 14 meV, for a Huang–Rhys factor of 6.6, which is only for information. The two states' parabolas cross 0.05 eV up, which is the classical barrier to capture without light. Any error in HSE06's gap passes into these energies.", "At a charge of 0 or above, the vacancy's holes can bond the anions around it in many ways. So further starting structures brought those anions together, or moved one towards the empty site. The most promising new structures, if any, were also relaxed in r²SCAN+rVV10, and count where it finds them clearly lower. A still lower one isn't ruled out. That near the conduction-band bottom, and at so high a charge, (−1/−2) may not lie in the gap at all, given the error of the correction for the cell's size.", "These numbers aren't settled, and are only for information. With the Fermi level at the valence-band top, the formation energy came out at 2.15 eV at a charge of +2.", "At a charge of +1, where it isn't stable, the last carriers may be the band's own, which only so small a cell holds near the defect. The charge −1 is stable by only 0.02 eV, which is within this method's error, so it may not be stable at all. Only the nearest neighbours are listed, so longer bonds may be left out."]}, "run_times": {"this_property": ["Our DFT code, r²SCAN single point, 2 runs (16 atoms): 23 s (24 k-points) and 72 s (200 k-points) on 4 vCPUs (Intel Xeon).", "Our DFT code, r²SCAN single point with band energies (16 atoms, 120 k-points, bands at 127 k-points): 4 s on one H100 GPU.", "Our DFT code, r²SCAN single point with band energies, 2 runs (16 atoms, 120 k-points): 14 s (bands at 20 k-points) and 31 s (bands at 18 k-points) on 16 vCPUs.", "Our DFT code, r²SCAN single point with band energies (16 atoms, 54 k-points, bands at 4 k-points): 40 s on 4 vCPUs (Intel Xeon).", "Our DFT code, HSE06 single point with band energies, 2 runs (16 atoms, 36 k-points): 3.4 min (bands at 4 k-points) and 12 min (bands at 3 k-points) on 16 vCPUs (AMD EPYC).", "Our DFT code, HSE06 single point (16 atoms, 36 k-points): 9.7 min on 16 vCPUs (Intel Xeon).", "Our DFT code, r²SCAN DFPT permittivity and Born charges with their ground state (16 atoms, 3×3×3 k-mesh): 6.3 min on 16 vCPUs (AMD EPYC).", "Our DFT code, r²SCAN DFPT Γ-point phonons with their ground state (16 atoms, 3×3×3 k-mesh): 76 min on 16 vCPUs (AMD EPYC).", "pydefect, finite-size charge corrections, 29 runs: 2 to 3 s each on 4 vCPUs, summing to 64 s.", "Its runs, timed or not, include those on the perfect crystal, and any on an element, but not those behind its hull of competing phases."]}}